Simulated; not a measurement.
{"formula": "YRuIrP2", "space_group": "I-4m2", "property": "Bader charges", "method": {"name": "r²SCAN, with Bader's analysis of the density", "program": "our DFT code", "known_error": "In our tests on over 100 crystals, our DFT code's and VASP's mean charges of an element differed by 0.01 e in the median, and by about 0.3 e at most, in perchlorates, where our DFT code's match a calculation with all the electrons."}, "notes": ["A Bader charge is not an oxidation state: in a salt it's usually smaller, and in an alloy it also counts how the atoms share the space.", "Our own script averages the atoms' charges, and gives any maximum of the density on a bond between two like atoms of a non-metal or metalloid to those atoms.", "Electrons between the atoms, as in an electride, count as an atom's unless the density has a maximum there.", "The values leave out spin–orbit coupling."], "structure": {"cell": {"a": 4.001, "c": 9.678}, "sites": [["Y", "2a", 0, 0, 0], ["Ru", "2c", 0, 0.5, 0.25], ["Ir", "2d", 0, 0.5, 0.75], ["P", "4e", 0, 0, 0.3817]], "relaxed_in": "r²SCAN", "starting_structure": "a calculated one from the Alexandria database"}, "values": {"mean_charges_e": {"Y": 1.75, "Ru": -0.21, "Ir": -0.69, "P": -0.42}, "mean_basin_volumes_Å3": {"Y": 14.0, "Ru": 15.7, "Ir": 18.1, "P": 14.8}}, "ground_state": {"method": "r²SCAN", "program": "our DFT code", "energy_above_hull_meV_per_atom": 75, "magnetic_order": "none"}, "run_times": {"this_property": ["Our DFT code, r²SCAN single point with Bader charges (5 atoms, 1,125 k-points): 12 s on 4 vCPUs (AMD EPYC)."]}}